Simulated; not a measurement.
{"formula": "SrLa4Au5", "space_group": "P4/mmm", "property": "relaxed structure and formation energy", "method": {"name": "r²SCAN", "program": "our DFT code", "known_error": "On alloys and other crystals with few anions or none in our tests, it missed measured formation enthalpies by 0.05 eV per atom and volumes by 1.5% on average. Its competing phases and elements may have used any of our builds. Put on one zero, their energies agreed within 0.13 meV per atom in nine of ten, but about one magnetic run in fifty ended in another state."}, "notes": ["A learned potential took the relaxation's first steps, and DFT finished it. No distortion of lower symmetry was looked for, except any that an order of spins or orbitals brings, so the crystal may be unstable against one.", "The values with spin–orbit coupling rest on a further run, with no atom moved. All the others leave it out. In our tests on six compounds, our DFT code and VASP differed by 0.01 eV per atom on average in the coupling's effect on the formation energy.", "The hull is built from a list of measured and predicted phases of these elements, in the same method. Most of those were relaxed by a learned potential and then loosely by DFT, which in a few left the potential's cell as it was.", "In our tests the cohesive energies of 22 transition metals missed by 0.4 eV per atom on average, and a compound carries its elements' errors in proportion.", "The states at the Fermi level are averaged over about 0.1 eV.", "A label such as La1 counts that element's sites, in the structure's order.", "The formation energy is relative to fcc Sr (ferromagnetic in r²SCAN, unlike the real metal; the moments lower that metal by about 8 meV per Sr atom), double hcp La and fcc Au.", "Our list of phases has no other structure of this formula, so none was compared."], "structure": {"cell": {"a": 3.774, "c": 19.04}, "sites": [["Sr", "1a", 0, 0, 0], ["La", "2g", 0, 0, 0.2011], ["La", "2g", 0, 0, 0.4006], ["Au", "1d", 0.5, 0.5, 0.5], ["Au", "2h", 0.5, 0.5, 0.1101], ["Au", "2h", 0.5, 0.5, 0.3012]], "relaxed_in": "r²SCAN", "before_relaxation": {"source": "a calculated one from the Alexandria database", "space_group": "P4/mmm", "cell": {"a": 3.78, "c": 19.17}, "sites": [["Sr", "1a", 0, 0, 0], ["La", "2g", 0, 0, 0.2016], ["La", "2g", 0, 0, 0.4012], ["Au", "1d", 0.5, 0.5, 0.5], ["Au", "2h", 0.5, 0.5, 0.1104], ["Au", "2h", 0.5, 0.5, 0.3013]]}}, "values": {"formation_energy_eV_per_atom": -0.83, "energy_above_hull_meV_per_atom": 55, "cohesive_energy_eV_per_atom": 4.29, "band_gap_eV": 0.0, "states_at_fermi_level_per_eV_per_atom": 0.72, "unenhanced_sommerfeld_coefficient_mJ_per_K2_per_mol_of_atoms": 1.7, "density_g_per_cm3": 9.97, "volume_Å3_per_atom": 27.12, "magnetic_order": "none", "formation_energy_with_spin_orbit_eV_per_atom": -0.845, "band_gap_with_spin_orbit_eV": 0.0, "states_at_fermi_level_with_spin_orbit_per_eV_per_atom": 0.7, "dimensions_of_bonding": 3, "is_polar": false, "nearest_neighbours_Å": {"La–Au": 3.18, "Sr–Au": 3.39}, "neighbours": {"Sr": "8 Au at 3.39 Å, 4 Sr at 3.77 Å and 2 La at 3.83 Å", "La1": "8 Au (4 at 3.18 and 4 at 3.28 Å), 5 La (4 at 3.77 and 1 at 3.80 Å) and 1 Sr at 3.83 Å", "La2": "8 Au at 3.27 Å and 6 La (4 at 3.77, 1 at 3.78 and 1 at 3.80 Å)", "Au1": "8 La at 3.27 Å [cube]", "Au2": "4 La at 3.18 Å and 4 Sr at 3.39 Å", "Au3": "8 La (4 at 3.27 and 4 at 3.28 Å)"}, "shortest_distances_of_other_pairs_Å": {"Au–Au": 3.64}, "lowest_mixture_of_other_formulas": [{"formula": "LaAu", "space_group": "Cmcm", "share_of_atoms": 0.8, "formation_energy_eV_per_atom": -0.9, "structure_is_from": "the Materials Project"}, {"formula": "SrAu", "space_group": "P2_1/m", "share_of_atoms": 0.2, "formation_energy_eV_per_atom": -0.822, "structure_is_from": "the Materials Project"}], "energy_above_that_mixture_meV_per_atom": 55}, "notes_on_the_results": {"notes": ["No lower state came from starting with parallel or opposed spins."]}, "run_times": {"relaxation_and_ground_state": ["The learned potential PET-MAD, first guess at the structure, which DFT may not use (10 atoms): 8 s on 4 vCPUs (AMD EPYC).", "Our DFT code, r²SCAN single point, 10 runs (10 atoms): from 13 s (128 k-points, light settings) to 31 s (128 k-points, spin-polarised, light settings) on 4 vCPUs (AMD EPYC), summing to 3.5 min.", "Our DFT code, r²SCAN single point, 2 runs (20 atoms, spin-polarised, light settings): 14 s (64 k-points) and 16 s (81 k-points) on 16 vCPUs (AMD EPYC).", "Our DFT code, r²SCAN relaxation (10 atoms, 144 k-points, 5 steps): 11 s on 16 vCPUs (AMD EPYC).", "Our DFT code, r²SCAN single point with band energies (10 atoms, 162 k-points, bands at 111 k-points): 18 s on 16 vCPUs (AMD EPYC).", "Our DFT code, r²SCAN single point with density of states (10 atoms, 98 k-points, 784-point k-mesh for the density of states): 32 s on 4 vCPUs (AMD EPYC).", "Our DFT code, r²SCAN+SOC single point with density of states (10 atoms, 98 k-points, 784-point k-mesh for the density of states): 38 s on 16 vCPUs (AMD EPYC).", "Together these used 43 vCPU-minutes."]}}